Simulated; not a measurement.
{"formula": "Sc2TaCo5B2", "space_group": "P4/mbm", "property": "electric field gradients and quadrupole couplings", "method": {"name": "r²SCAN", "program": "dft", "known_error": "In our tests on 74 crystals, none a known magnet or with a U, 83 quadrupole couplings lay typically 10% from the measured ones, but small ones can be far off, and in four salts with nearly degenerate d orbitals Fe's Mössbauer splittings were mostly 1.6 to 3 times too large."}, "notes": ["The gradients are for atoms at rest. Vzz is the tensor's principal value of largest size. A coupling is the size of eQVzz/h, for the isotope's tabulated quadrupole moment Q (Stone, IAEA, INDC(NDS)-0833, 2021). A site's number counts its element's sites in the structure's order.", "Spin–orbit coupling is left out, which can move the gradients at and beside Ta. In our tests it moved some heavy elements' by next to nothing, and Bi's in Bi₂Se₃ by over half.", "The remaining notes are on the crystal's structure and ground state.", "r²SCAN puts the magnetic metals Cr, Fe and Co too low in energy beside many of their compounds, so one that has been made can seem unstable, most of all where that element is among its competing phases.", "r²SCAN can give a metal moments that are too large, or that the real one lacks, and can choose the wrong order."], "caution": "Some of these results are doubtful; see the notes after them.", "structure": {"cell": {"a": 8.845, "c": 3.001}, "sites": [["Sc", "4g", 0.1757, 0.6757, 0], ["Ta", "2a", 0, 0, 0], ["Co", "2c", 0, 0.5, 0.5], ["Co", "8j", 0.0686, 0.2248, 0.5], ["B", "4g", 0.3819, 0.8819, 0]], "relaxed_in": "r²SCAN", "starting_structure": "a calculated one from the Alexandria database"}, "values": {"sites": {"Sc": {"Vzz_1e21_V_per_m2": 1.98, "asymmetry": 0.49, "isotope": "45Sc", "quadrupole_coupling_size_MHz": 10.5, "highest_NQR_line_MHz": 2.2}, "Ta": {"Vzz_1e21_V_per_m2": -15.5, "asymmetry": 0.13, "isotope": "181Ta", "quadrupole_coupling_size_MHz": 1190, "highest_NQR_line_MHz": 255}, "Co1": {"Vzz_1e21_V_per_m2": 5.13, "asymmetry": 0.24, "isotope": "59Co", "quadrupole_coupling_size_MHz": 52.1, "highest_NQR_line_MHz": 11.1}, "Co2": {"Vzz_1e21_V_per_m2": 2.9, "asymmetry": 0.96, "isotope": "59Co", "quadrupole_coupling_size_MHz": 29.4, "highest_NQR_line_MHz": 5.69}, "B": {"Vzz_1e21_V_per_m2": -0.17, "asymmetry": 0.37, "Vzz_axis": "along c", "isotope": "11B", "quadrupole_coupling_size_MHz": 0.166, "highest_NQR_line_MHz": 0.085}}}, "ground_state": {"method": "r²SCAN", "program": "dft", "energy_above_hull_meV_per_atom": 27, "magnetic_order": "ferrimagnetic", "kind_of_order_is_decided_in_this_method": false}, "notes_on_the_results": {"notes": ["By Löwdin's projections, B's p orbital along the axis of Vzz holds 0.95 electrons, and the two across it 0.97 each on average. These counts move charge from anions to cations, so they compare only between sites with like neighbours, and to about 0.03 electron. In our tests an imbalance of under 0.2 electron followed the gradient poorly.", "At Sc, Ta, Co1 and Co2, a coarser mesh of k-points may change the gradient by up to a quarter, or by 0.04 × 10²¹ V/m² where it is small.", "The gradients are those of the magnetic state, whose order, uneven filling of the orbitals or slight distortion can give a site a gradient or an asymmetry that the structure's symmetry forbids. Where it makes a site's atoms differ, the largest is given. Vzz runs from −0.169 to −0.158 at B, from −15.5 to −11.5 at Ta, from +4.65 to +5.13 at Co1 and from −2.87 to +2.90 at Co2. An NQR line leaves out the hyperfine field of that order, which would split it.", "Where the asymmetry is near 1, Vzz's sign and axis say little.", "The remaining notes are on the crystal's structure and ground state.", "The magnetic order is undecided, since the lowest states are too close to rank with confidence.", "In its magnetic order, a distortion strains the crystal by up to 0.8% and shifts atoms by up to 0.03 Å, which is averaged out in the structure that is given."]}, "run_times": {"this_property": ["r²SCAN single point with electric field gradients, with its SCF unconverged, 4 runs (20 atoms, spin-polarised): from 4.1 min (352 k-points) to 32 min (750 k-points) on 16 vCPUs, summing to 53 min.", "r²SCAN single point with electric field gradients, 2 runs (20 atoms, spin-polarised): 6.5 min (352 k-points) and 13 min (750 k-points) on 32 vCPUs (Intel Xeon).", "r²SCAN single point, with its SCF unconverged (20 atoms, 352 k-points, spin-polarised): 6.5 min on 16 vCPUs (Intel Xeon).", "r²SCAN single point (20 atoms, 352 k-points, spin-polarised): 6.2 min on 32 vCPUs (Intel Xeon).", "Together these used 30 vCPU-hours."]}}